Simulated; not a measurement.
{"formula": "CaPdSn4", "space_group": "Cmmm", "property": "orbital make-up of the electronic states", "method": {"name": "r²SCAN, with Löwdin's projections of the states", "program": "our DFT code", "known_error": "In our tests on 61 crystals, our DFT code and VASP agreed within 0.05 eV on a centre and 1 point on a share nine times in ten, but another choice of orbitals often changes a share by 10 to 60% of itself, and typically moves a centre by 0.1 eV, or by 0.3 for an early metal's d and 0.7 for a metal's p."}, "notes": ["Our DFT code projects the states on free atoms' orbitals, made orthogonal by Löwdin's method, and our own script averages over energy, so counts and shares are approximate.", "A shell's centre is the mean energy of the middle 80% of its filled states, over all its element's atoms, and its marks are the means around their 10% and 90% points. Its count includes its share of the bonds, so a formally empty shell has one too.", "Energies are from the Fermi level, and states are counted down to −12 eV, or −17 for Sn 5s and Sn 5p. A shell may have gaps between its marks, so its centre is a mean and needn't be a level. Weight in a distant band can pull a mark far out, and the centre too.", "Densities of states are of both spins, and are converged to about 5%, except beside narrow peaks and in dips. Those at the Fermi level are averaged over about 0.1 eV, so beside a steep edge they take in its tail.", "The rest of the states lies in shells that aren't named, such as most elements' outer s, or in no orbital, as between the atoms. Most metals' empty p shells aren't projected on, so their neighbours' counts and shares take in part of that weight.", "The empty d shell of Ca is projected on for the shares, and not for the counts.", "The d shell of Ca is wide enough to take in part of the neighbours' states, so its weight at the Fermi level can be too high.", "These states are calculated without spin–orbit coupling, which would split Sn 5p.", "The remaining notes are on the crystal's structure and ground state.", "r²SCAN puts grey tin, the reference for Sn, about 0.1 eV per atom too far below white tin, the metal (against the real difference in Mehl et al., arXiv:2010.07168). So a metal's formation energy can be about 0.1 eV too high for each Sn atom, as our fit to measured intermetallics also finds, with a wide scatter. That changes its energy above the hull only where elemental Sn is a competing phase."], "values": {"filled_shells": {"Pd 4d": {"electrons_per_atom": 9.3, "centre_eV": -3.75, "lower_mark_eV": -5.5, "upper_mark_eV": -2.1}, "Sn 5s": {"electrons_per_atom": 1.6, "centre_eV": -7.06, "lower_mark_eV": -9.5, "upper_mark_eV": -2.0}, "Sn 5p": {"electrons_per_atom": 2.7, "centre_eV": -2.78, "lower_mark_eV": -7.1, "upper_mark_eV": -0.6}}, "states_at_the_fermi_level_per_eV_per_atom": 0.37, "mean_states_per_eV_per_atom_in_ranges_from_the_fermi_level": {"−1.5 to 0 eV": 0.51, "−0.3 to 0 eV": 0.42, "0 to 0.3 eV": 0.35, "0 to 1.5 eV": 0.42}, "shares_at_the_fermi_level_percent": {"Sn 5p": 64, "Ca 3d": 13, "Sn 5s": 12, "Pd 4d": 7, "the rest": 4}, "states_at_the_fermi_level_per_eV_per_atom_of_its_element": {"Ca 3d": 0.29, "Pd 4d": 0.16, "Sn 5s": 0.065, "Sn 5p": 0.36}}, "structure": {"cell": {"a": 4.49, "b": 30.028, "c": 4.57}, "sites": [["Ca", "4i", 0, 0.307, 0], ["Pd", "4j", 0, 0.0541, 0.5], ["Sn", "2a", 0, 0, 0], ["Sn", "2c", 0.5, 0, 0.5], ["Sn", "4i", 0, 0.1089, 0], ["Sn", "4j", 0, 0.2189, 0.5], ["Sn", "4j", 0, 0.39, 0.5]], "relaxed_in": "r²SCAN", "starting_structure": "a calculated one from the Alexandria database"}, "ground_state": {"method": "r²SCAN", "program": "our DFT code", "energy_above_hull_meV_per_atom": 98, "magnetic_order": "none"}, "notes_on_the_results": {"notes": ["Within 1.5 eV of the Fermi level the density of states, per eV and atom and averaged over about 0.1 eV, is highest (0.61) at −1.40 eV. Within 1.5 eV of the Fermi level it is lowest (0.33) at +0.35 eV."]}, "run_times": {"this_property": ["Our DFT code, r²SCAN single point with density of states, 2 runs (12 atoms, 8×8×8 k-mesh, 15×15×15 k-mesh for the density of states): 99 s to 4.1 min each on 16 vCPUs (Intel Xeon).", "Of these, the runs added for the analysis of the shells (methods run: r²SCAN) used 65 vCPU-minutes.", "Of these, the runs added for the analysis of the Fermi level (methods run: r²SCAN) used 26 vCPU-minutes.", "A calculation may also rest on runs that weren't added for it."]}}